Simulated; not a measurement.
{"formula": "Ti3Nb3GeSi2", "space_group": "P-62m", "property": "optical response and colour of a metal", "method": {"name": "r²SCAN", "program": "dft", "known_error": "In our tests on 21 metals, its reflectance near 633 nm missed the measured one by 4 percentage points in the median, but by 19 to 28 in copper, TiN and AuAl₂, and in an earlier test by 38 in VN."}, "notes": ["The spectrum is that of independent particles, without local fields or spin–orbit coupling. The free electrons' damping isn't calculated, but taken as 0.1 eV. The transitions between bands are smeared by 0.1 eV, and their lifetimes, which would smooth peaks and dips, are left out.", "A reflectance is a flat surface's at normal incidence, and the colour is that of its mirror reflection in daylight. They and ε are means over polarisations. The film is free-standing and has that mean ε, and the sunlight is AM1.5G. The sphere is far smaller than the wavelength, and a value for a range is a mean over photon energy. The dip is the lowest clear local minimum from 390 to 750 nm, and its place is only rough.", "The lowest plasmon is taken as the first energy at which ε₁ rises through zero with an ε₂ under 2, or under 5 if that zero is sharp. The strongest peak of energy loss can lie far higher. Over 8 eV ε₁ often grazes zero, so the plasmon can be many eV wide, and another zero could have counted. Its energy hasn't been tested against measurement."], "values": {"unscreened_plasma_energy_of_free_electrons_eV": 2.15, "least_unscreened_plasma_energy_over_polarisations_eV": 1.93, "polarisation_of_plasmon_and_onset": "across c", "lowest_plasmon_eV": 19.1, "interband_onset_eV": null, "reflectance_percent": {"450 nm": 41, "550 nm": 60, "633 nm": 62, "650 nm": 62}, "permittivity_at_633_nm": {"ε1": -3.7, "ε2": 30}, "dip_in_reflectance": {"wavelength_nm": 440, "reflectance_percent": 41}, "interband_ε2": {"0.5 eV": 69, "0.75 eV": 41, "1 eV": 36, "1.25 eV": 28, "1.5 eV": 35, "2 eV": 29, "3 eV": 14, "5 eV": 9.7}, "plasmonic_quality_−ε1/ε2_at_633_nm": 0.12, "colour_CIELAB": {"L*": 81, "a*": -3, "b*": 16, "C*": 17}, "sunlight_absorbed_by_an_opaque_piece_percent": 43, "daylight_through_a_10_nm_film_percent": 20, "width_of_hyperbolic_range_eV": 0.0, "absorption_of_a_small_sphere_in_water_um2_per_um3": {"400 to 700 nm": 14, "700 to 1350 nm": 3.5}, "mean_interband_ε2_from_800_to_2500_nm": 38}, "structure": {"cell": {"a": 6.85, "c": 3.557}, "sites": [["Ti", "3f", 0.258, 0, 0], ["Nb", "3g", 0.5824, 0, 0.5], ["Ge", "1b", 0, 0, 0.5], ["Si", "2c", "1/3", "2/3", 0]], "relaxed_in": "r²SCAN", "starting_structure": "a calculated one from the Open Quantum Materials Database"}, "ground_state": {"method": "r²SCAN", "program": "dft", "energy_above_hull_meV_per_atom": 19, "magnetic_order": "none"}, "notes_on_the_results": {"notes": ["The free electrons' plasma energy is 2.15 eV (2.2 across c and 1.9 along c). The plasmon is given for light polarised across c, where the crystal conducts best. That polarisation's ε₁ first rises through zero at 0.25 eV, but with an ε₂ of 84 that is too damped to count as a plasmon. The lowest zero that is sharp, or has little loss, is the plasmon at 19.10 eV. By axis, the lowest plasmons are: none under 8 eV (a zero at 0.25 eV is too damped) across c and 7.23 eV (a zero at 0.12 eV is too damped) along c.", "Up to 8 eV, the mean ε₂ of the transitions between bands has local peaks of 38 at 1.7 eV, 20 at 3.3 eV and 10 at 6.2 eV. For light polarised across c, the ε₂ of the transitions between bands is already over 1 at 0.3 eV, the lowest energy that is looked at, so no onset is given. A clear window, in which it stays under 1 just above the plasmon, is looked for only where the plasmon lies under 5 eV.", "At 633 nm, by axis, ε is −7.0 + 32i across c and 3.0 + 26i along c. Depending on the polarisation, it reflects 65% across c and 56% along c, a contrast of 9 points.", "Between 0.5 and 5 eV, a small sphere of it in water absorbs with its most prominent peak at 2.56 eV, where its cross-section for each volume is 22 μm² per μm³ and ε is −1.3 + 12i for the polarisation that absorbs most. By 5 eV that cross-section has risen further, to 53. The sphere's plasmon needs ε₁ near −3.5 and a small ε₂.", "From 5.59 eV to 6.02 eV, ε₁ is negative for one polarisation and positive for another, and that is the widest of several such stretches. But to count as hyperbolic it has to be larger in size than ε₂ in both, and no such range is 0.05 eV wide. Within that stretch it comes nearest at 5.93 eV, where ε is 1.2 + 8.0i across c and −1.0 + 6.8i along c."]}, "run_times": {"this_property": ["r²SCAN single point with independent-particle optics (9 atoms, 588 k-points, 124 bands, k·p interpolation between the k-points): 68 s on 4 vCPUs (AMD EPYC)."]}}